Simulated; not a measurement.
{"formula": "AgInS2", "space_group": "I-42d", "property": "relaxed structure and ground state", "method": {"name": "optB88-vdW", "program": "VASP 6.6.1", "in_general": "The crystal is relaxed with density functional theory in VASP, a plane-wave PAW code, using optB88-vdW, a nonlocal van der Waals functional, with spin. DFT starts from a learned potential's guess (PET-MAD or PET-OMat) where that lies near the starting structure, and from the starting structure too where the guess goes far. A few collinear magnetic orders are tried wherever a moment survives, and the relaxation keeps the starting symmetry unless such an order lowers it. All this is at 0 K, for perfectly ordered crystals, without zero-point energy, spin–orbit coupling or a Hubbard U. VASP gives the energies, forces and stresses, and our own optimiser moves the atoms and the cell, with the stress corrected for the finite cutoff."}, "structure": {"cell": {"a": 5.927, "c": 11.409}, "sites": [["Ag", "4a", 0, 0, 0], ["In", "4b", 0, 0, 0.5], ["S", "8d", 0.2589, 0.25, 0.125]], "relaxed_in": "optB88-vdW", "starting_structure": "a measured one from the Crystallography Open Database", "before_relaxation": {"space_group": "I-42d", "cell": {"a": 5.876, "c": 11.198}, "sites": [["Ag", "4a", 0, 0, 0], ["In", "4b", 0, 0, 0.5], ["S", "8d", 0.2639, 0.25, 0.125]]}}, "values": {"volume_Å3_per_atom": 25.05, "density_g_per_cm3": 4.75, "formation_energy_eV_per_atom": -0.46, "band_gap_eV": 0.25, "least_direct_gap_eV": 0.25, "magnetic_order": "none"}, "measured": ["Measured at an unlisted temperature: a = 5.876 Å and c = 11.198 Å (Vaipolin et al., Crystal Research and Technology, 1988; COD 1509402). The relaxed volume is 3.7% larger. In the measured cell, the relaxed fractional coordinates put every atom within 0.03 Å of its measured place."], "notes_on_the_results": {"notes": ["Relaxed AgInS₂: space group I-42d, 8 atoms in the primitive cell, 25.05 Å³ per atom, 4.75 g/cm³", "Neighbours: Ag has 4 S at 2.57 Å [AgS₄ tetrahedron]. In has 4 S at 2.50 Å [InS₄ tetrahedron]. S has 2 In at 2.50 Å and 2 Ag at 2.57 Å.", "Formation energy: −0.460 eV per atom, from fcc Ag (space group Fm-3m), tetragonal In (space group I4/mmm) and orthorhombic S₈ (space group Fddd).", "Magnetism: no moments survive from a start with parallel spins.", "Band gap (optB88-vdW): 0.25 eV, direct, at Γ."]}, "run_times": {"this_calculation": ["VASP, optB88-vdW single point, 3 runs (8 atoms): from 40 s (3×3×3 k-mesh, spin-polarised, light settings) to 61 s (5×5×5 k-mesh) on 16 vCPUs (Intel Xeon), summing to 2.7 min.", "The learned potential PET-OMat, finite-difference Hessian to precondition DFT's relaxation (8 atoms): 9 s on 4 vCPUs (AMD EPYC).", "VASP, optB88-vdW relaxation (8 atoms, 75 k-points, 3 steps): 84 s on 16 vCPUs (AMD EPYC).", "VASP, optB88-vdW single point with band energies (8 atoms, 5×5×5 k-mesh, bands at 76 k-points): 2.5 min on 16 vCPUs (Intel Xeon).", "Together these used 1.8 vCPU-hours."]}}